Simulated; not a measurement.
{"formula": "Y2ScN3", "space_group": "Immm", "property": "relaxed structure and formation energy", "method": {"name": "r²SCAN", "program": "dft", "known_error": "On compounds other than oxides and halides in our tests, it missed measured formation enthalpies by 0.06 eV per atom and volumes by 1.6% on average. Its competing phases and elements may have used one too. Put on one zero, their energies agreed within 0.13 meV per atom in nine of ten, but about one magnetic run in fifty ended in another state."}, "notes": ["The hull is built from a list of measured and predicted phases of these elements, in the same method. Most of those were relaxed by a learned potential and then loosely by DFT, which in a few left the potential's cell as it was.", "In our tests the cohesive energies of 22 transition metals missed by 0.4 eV per atom on average, and a compound carries its elements' errors in proportion.", "A label such as N1 counts that element's sites, in the structure's order.", "The formation energy is relative to hcp Y (ferromagnetic in r²SCAN, unlike the real metal; the moments lower that metal by about 40 meV per Y atom), hcp Sc (ferromagnetic in r²SCAN, unlike the real metal; the moments lower that metal by about 40 meV per Sc atom) and N₂ molecules.", "Our list of phases has no other structure of this formula, so none was compared."], "caution": "Some of these results are doubtful; see the notes after them.", "structure": {"cell": {"a": 3.366, "b": 4.789, "c": 10.121}, "sites": [["Y", "4i", 0, 0, 0.3346], ["Sc", "2a", 0, 0, 0], ["N", "2d", 0.5, 0, 0.5], ["N", "4j", 0.5, 0, 0.1577]], "relaxed_in": "r²SCAN", "before_relaxation": {"source": "a calculated one from the Alexandria database", "space_group": "Immm", "cell": {"a": 3.384, "b": 4.812, "c": 10.168}, "sites": [["Y", "4i", 0, 0, 0.3346], ["Sc", "2a", 0, 0, 0], ["N", "2d", 0.5, 0, 0.5], ["N", "4j", 0.5, 0, 0.1577]]}}, "values": {"formation_energy_eV_per_atom": -1.974, "energy_above_hull_meV_per_atom": 59, "cohesive_energy_eV_per_atom": 6.41, "band_gap_eV": 0.5, "gap_is_direct": false, "least_direct_gap_eV": 0.94, "density_g_per_cm3": 5.39, "volume_Å3_per_atom": 13.6, "magnetic_order": "none", "dimensions_of_bonding": 3, "is_polar": false, "nearest_neighbours_Å": {"Sc–N": 2.32, "Y–N": 2.37}, "neighbours": {"Y": "6 N (2 at 2.37, 2 at 2.40 and 2 at 2.46 Å), 7 Y (1 at 3.35, 2 at 3.37 and 4 at 3.39 Å) and 5 Sc (4 at 3.37 and 1 at 3.39 Å) [YN₆ octahedron]", "Sc": "6 N (4 at 2.32 and 2 at 2.39 Å), 2 Sc at 3.37 Å and 10 Y (8 at 3.37 and 2 at 3.39 Å) [ScN₆ octahedron, angles 87 to 93°]", "N1": "4 Y at 2.37 Å and 2 Sc at 2.39 Å", "N2": "2 Sc at 2.32 Å and 4 Y (2 at 2.40 and 2 at 2.46 Å)"}, "lowest_mixture_of_other_formulas": [{"formula": "YN", "space_group": "Fm-3m", "share_of_atoms": 0.667, "formation_energy_eV_per_atom": -1.959, "structure_is_from": "the Materials Project"}, {"formula": "ScN", "space_group": "Fm-3m", "share_of_atoms": 0.333, "formation_energy_eV_per_atom": -2.18, "structure_is_from": "the Materials Project"}], "energy_above_that_mixture_meV_per_atom": 59}, "notes_on_the_results": {"notes": ["A learned potential took the relaxation's first steps, and DFT finished it. Its relaxation looked for no distortion of lower symmetry, except any that an order of spins or orbitals brings. A separate calculation of its harmonic phonons, in the same method, gave an imaginary mode. That may mean that the crystal would distort at 0 K. These values are for the structure as given.", "With a gap as narrow as this crystal's, r²SCAN can put the wrong valley lowest, as it does in Ge.", "Through its 6 N, Y shares edges with 7 Y and 5 Sc, and corners with 4 Y (Y–N–Y 176 to 180°) and 2 Sc. Through its 6 N, Sc shares edges with 10 Y and 2 Sc, and corners with 4 Y and 2 Sc (Sc–N–Sc 180°).", "No moments survive from a start with parallel spins.", "The band gap is indirect, from Γ to the zone-boundary point k = (0.5, 0, 0.5). The least direct gap lies at the zone-boundary point k = (0.5, 0, 0.5). Here k is in the reciprocal axes of the conventional cell.", "In r²SCAN, a gap as narrow as this crystal's is often half the real one, or less."]}, "run_times": {"relaxation_and_ground_state": ["The learned potential PET-MAD, first guess at the structure, which DFT may not use (6 atoms): 10 s on 4 vCPUs (Intel Xeon).", "r²SCAN single point, 3 runs (6 atoms): from 5 s (120 k-points, spin-polarised) to 8 s (512 k-points) on 4 vCPUs (AMD EPYC), summing to 19 s.", "r²SCAN relaxation (6 atoms, 240 k-points, 6 steps): 9 s on 4 vCPUs (AMD EPYC).", "r²SCAN single point with band energies, 2 runs (6 atoms, 243 k-points): 5 s (bands at 23 k-points) and 13 s (bands at 249 k-points) on 4 vCPUs (AMD EPYC).", "Together these used 3.7 vCPU-minutes."]}}